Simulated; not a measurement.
{"material": "amorphous Si₈₂Al₁₈ oxide", "family": "silicate glasses and oxynitrides", "design": {"base": "Si", "second": "Al", "second_percent": 18, "third": null, "third_percent": 0, "fourth": null, "fourth_percent": 0, "nitrogen": 0}, "nominal_atomic_percent": {"Al": 6.19, "O": 65.64, "Si": 28.18}, "method": "One cell of this glass, which learned potentials quenched from the melt and DFT then relaxed. One cell's values scatter about the glass's. Springs kept the hot anions from pairing. So fast a quench leaves more disorder than a real glass has, and the composition may really crystallise or unmix. VASP then calculated the cells in r²SCAN+rVV10 at one k-point, without spin. A cell counts as relaxed if no force is over 0.15 eV/Å. A learned potential proposes how the ions follow a strain or a field, and directions in which it slides are pinned. That can leave one cell's modulus a fifth too high. The moduli are Voigt's averages, an upper bound. Neighbours are counted within 1.32 times the cation's usual distance to its three nearest anions, and their means are over the cations. The mean bond length averages each kind of bond's median. The formation energy is from the elements' crystals and molecules, whose runs had their own cutoff and k-meshes, with no correction. The electrons' responses are plain r²SCAN's. The spectrum is of independent electrons on a finer mesh, with the empty bands raised by HSE06's shift. Tauc's line is fitted where α is 30,000 to 200,000 per cm, and no gap is given where it ends well below the cells' lowest transitions. The index is at 633 nm, from ε∞ in a finite field, with that spectrum's dispersion.", "check_against_measurements": {"summary": "Against measurements on dense films and bulk glasses of oxides and oxynitrides, this method's mean error, and its root-mean-square error in a change, were: density 1% low and 5% (45 cases); Young's modulus 18% low and 21% (29 cases); index 1% high and 3% (34 cases); dielectric constant κ 3% low and 37% (76 cases); Tauc gap 13% low and 23% (31 cases, and 1 with no value). Over amorphous materials of all sorts, they were 1% high and 2% for 50 bond lengths, and 1% high and 13% for 53 coordination numbers. No formation energy or thermal conductivity was compared.", "properties": {"density": {"bar": "met", "least_change_taken_as_resolved": "12%"}, "Young's modulus": {"bar": "missed, with an error in a change of 21% (23% among films), against a bar of 11% and 64% for predicting no change", "least_change_taken_as_resolved": "26%"}, "refractive index": {"bar": "missed, with an error in a change of 4.1% among films, against a bar of 3.5% and 19% for predicting no change", "least_change_taken_as_resolved": "7%"}, "dielectric constant κ": {"bar": "missed, with an error in a change of 37% (45% among films), against a bar of 15% and 90% for predicting no change", "least_change_taken_as_resolved": "57%"}, "Tauc gap": {"bar": "missed, with an error in a change of 23%, against a bar of 9% and 39% for predicting no change", "least_change_taken_as_resolved": "26%"}, "mean bond length": {"bar": "missed, with an error in a change of 2.7% among films, against a bar of 2% and 22% for predicting no change", "least_change_taken_as_resolved": "4%"}, "mean coordination number": {"bar": "missed, with an error in a change of 13% (15% among films), against a bar of 10% and 69% for predicting no change", "least_change_taken_as_resolved": "17%"}}}, "atoms_in_the_cell": {"Al": 6, "O": 65, "Si": 28}, "density_g_per_cm3": 2.301, "youngs_modulus_gpa": 70.676, "mean_coordination": 4.059, "mean_bond_length_angstrom": 1.644, "formation_energy_ev_per_atom": -2.993, "static_dielectric_constant": 4.332, "refractive_index": 1.485, "tauc_gap_ev": 6.881, "bulk_modulus_gpa": 42.716, "shear_modulus_gpa": 28.865, "electronic_dielectric_constant": 2.18, "hse06_gap_between_levels_at_gamma_ev": 5.905, "failures": [], "structure_from_the_learned_potential": {"cubic_cell_side_angstrom": 11.314, "positions_angstrom": {"Al": [[7.71, 10.227, 8.679], [6.672, 7.912, 4.304], [3.463, 11.271, 1.371], [1.284, 7.111, 9.624], [0.957, 3.708, 9.266], [4.808, 9.944, 3.803]], "O": [[7.616, 0.679, 3.083], [8.192, 7.665, 3.526], [9.1, 2.115, 4.734], [6.41, 9.806, 9.755], [3.754, 2.768, 7.554], [2.659, 0.941, 5.963], [0.196, 11.158, 8.655], [9.755, 8.277, 1.33], [9.174, 10.38, 5.057], [7.819, 2.38, 10.721], [1.168, 5.714, 4.525], [8.814, 5.898, 1.723], [4.51, 5.4, 9.943], [4.151, 10.189, 5.376], [11.296, 3.351, 4.474], [4.892, 6.407, 1.152], [1.912, 5.269, 9.06], [10.662, 4.221, 8.9], [3.465, 4.375, 0.749], [7.151, 7.788, 1.152], [3.124, 1.954, 1.31], [8.159, 3.425, 1.797], [1.209, 2.276, 7.715], [6.938, 10.665, 0.901], [6.049, 7.051, 5.663], [11.205, 9.256, 6.223], [10.037, 1.907, 7.944], [3.582, 6.614, 4.992], [9.705, 4.089, 6.459], [7.852, 0.641, 8.726], [4.209, 5.936, 7.44], [2.299, 3.568, 5.544], [0.51, 8.525, 8.636], [1.199, 2.725, 10.677], [4.932, 8.893, 0.485], [7.456, 9.675, 7.047], [4.602, 11.272, 0.012], [1.621, 7.346, 6.585], [6.111, 1.906, 1.337], [0.411, 7.189, 11.085], [1.959, 3.788, 2.875], [5.158, 4.614, 5.384], [9.322, 9.59, 8.99], [5.78, 2.193, 9.054], [0.345, 10.414, 3.887], [6.145, 4.274, 0.279], [7.169, 0.625, 5.676], [5.303, 8.268, 3.052], [4.308, 0.221, 7.82], [4.505, 3.545, 3.05], [2.942, 7.466, 9.28], [6.609, 9.671, 4.56], [2.904, 10.212, 2.781], [2.314, 9.902, 7.179], [6.655, 5.101, 3.201], [11.221, 0.511, 6.081], [1.792, 8.278, 4.152], [0.919, 8.854, 1.776], [1.983, 0.146, 0.313], [9.089, 4.649, 3.997], [8.041, 3.361, 8.377], [6.585, 2.756, 4.364], [5.052, 11.288, 2.658], [11.141, 9.706, 10.885], [3.328, 1.728, 9.849]], "Si": [[3.279, 3.422, 2.03], [1.153, 8.806, 7.099], [2.511, 2.402, 6.614], [1.364, 4.122, 4.331], [9.775, 3.557, 4.94], [6.47, 0.464, 1.965], [8.518, 7.476, 1.963], [3.483, 6.01, 8.871], [8.19, 4.777, 2.677], [11.191, 8.467, 0.619], [3.434, 10.929, 6.574], [2.3, 1.615, 11.093], [5.709, 4.03, 4.002], [4.787, 5.124, 0.19], [10.824, 9.824, 9.326], [5.753, 10.17, 11.143], [4.352, 1.654, 8.62], [2.032, 6.976, 5.041], [5.574, 7.819, 1.463], [1.47, 9.49, 3.132], [10.767, 10.485, 5.252], [4.8, 6.095, 5.932], [11.308, 1.048, 7.592], [7.394, 2.072, 9.176], [7.624, 10.379, 5.656], [9.591, 3.47, 7.955], [7.072, 3.008, 0.665], [7.625, 1.552, 4.447]]}}, "structure_relaxed_by_dft": {"cubic_cell_side_angstrom": 11.279, "positions_angstrom": {"Al": [[7.694, 10.184, 8.646], [6.642, 7.895, 4.289], [3.464, 11.239, 1.359], [1.28, 7.089, 9.603], [0.944, 3.709, 9.255], [4.761, 9.912, 3.774]], "O": [[7.604, 0.66, 3.069], [8.161, 7.649, 3.513], [9.074, 2.101, 4.729], [6.402, 9.738, 9.716], [3.761, 2.773, 7.541], [2.657, 0.95, 5.951], [0.22, 11.142, 8.641], [9.707, 8.282, 1.317], [9.143, 10.361, 5.031], [7.839, 2.371, 10.682], [1.13, 5.702, 4.502], [8.796, 5.888, 1.707], [4.524, 5.394, 9.901], [4.143, 10.159, 5.361], [11.272, 3.312, 4.461], [4.844, 6.367, 1.162], [1.906, 5.258, 9.048], [10.622, 4.236, 8.886], [3.462, 4.318, 0.709], [7.107, 7.748, 1.142], [3.097, 1.918, 1.319], [8.156, 3.406, 1.799], [1.207, 2.298, 7.695], [6.922, 10.603, 0.889], [6.021, 7.029, 5.638], [11.166, 9.237, 6.205], [10.005, 1.915, 7.946], [3.557, 6.568, 4.956], [9.687, 4.081, 6.44], [7.812, 0.632, 8.683], [4.179, 5.923, 7.408], [2.308, 3.579, 5.524], [0.511, 8.506, 8.62], [1.161, 2.705, 10.654], [4.892, 8.86, 0.48], [7.44, 9.626, 7.018], [4.601, 11.242, 11.272], [1.606, 7.308, 6.579], [6.111, 1.89, 1.311], [0.397, 7.162, 11.057], [1.951, 3.788, 2.851], [5.144, 4.584, 5.368], [9.307, 9.571, 8.963], [5.757, 2.186, 9.08], [0.351, 10.406, 3.872], [6.154, 4.267, 0.28], [7.128, 0.622, 5.664], [5.271, 8.237, 3.043], [4.302, 0.22, 7.81], [4.494, 3.524, 3.025], [2.936, 7.456, 9.269], [6.577, 9.648, 4.533], [2.915, 10.173, 2.78], [2.306, 9.871, 7.159], [6.637, 5.093, 3.181], [11.186, 0.53, 6.068], [1.786, 8.271, 4.17], [0.921, 8.81, 1.786], [1.979, 0.113, 0.306], [9.072, 4.642, 3.987], [7.998, 3.359, 8.339], [6.567, 2.738, 4.329], [5.038, 11.252, 2.635], [11.116, 9.698, 10.868], [3.293, 1.73, 9.822]], "Si": [[3.266, 3.396, 2.012], [1.145, 8.776, 7.081], [2.516, 2.416, 6.599], [1.359, 4.112, 4.31], [9.755, 3.542, 4.926], [6.462, 0.45, 1.947], [8.485, 7.462, 1.948], [3.479, 6.002, 8.847], [8.177, 4.767, 2.665], [11.154, 8.448, 0.624], [3.427, 10.897, 6.562], [2.263, 1.594, 11.062], [5.692, 4.015, 3.979], [4.782, 5.094, 0.18], [10.809, 9.808, 9.308], [5.732, 10.122, 11.092], [4.338, 1.652, 8.613], [2.011, 6.948, 5.03], [5.53, 7.781, 1.457], [1.47, 9.465, 3.132], [10.735, 10.471, 5.235], [4.778, 6.066, 5.906], [0.0, 1.066, 7.579], [7.374, 2.067, 9.147], [7.593, 10.344, 5.631], [9.556, 3.481, 7.94], [7.079, 2.996, 0.657], [7.604, 1.537, 4.431]]}}, "run_times": ["melt and quench on the learned potential PET-MAD-S 1.6 (99 atoms): 7,463 s on 4 vCPUs (AMD EPYC).", "r²SCAN+rVV10 relaxation in VASP, 6 runs (99 atoms): 255 to 604 s each on 16 vCPUs (AMD EPYC, Intel Xeon).", "r²SCAN response to a field in VASP, 4 runs (99 atoms): 902 to 1,587 s each on 16 vCPUs (AMD EPYC).", "r²SCAN+rVV10 force constants in VASP, 4 runs (99 atoms): 397 to 621 s each on 16 vCPUs (AMD EPYC).", "r²SCAN+rVV10 elastic constants in VASP, 6 runs (99 atoms): 666 to 1,236 s each on 16 vCPUs (AMD EPYC).", "HSE06 levels in VASP, 4 runs (99 atoms): 108 to 147 s each on 16 vCPUs (AMD EPYC).", "r²SCAN optical spectrum in VASP, 4 runs (99 atoms): 377 to 666 s each on 16 vCPUs (AMD EPYC, Intel Xeon).", "melt and quench on the learned potential PET-MAD-S 1.6 (with VASP's single points, to correct its pressure), 5 runs (99 atoms): 5,056 to 5,465 s each on 4 vCPUs (AMD EPYC).", "r²SCAN response to a field in VASP (again, by damped steps, as the Born charges had missed their sum rule), 2 runs (99 atoms): 1,373 to 1,541 s each on 16 vCPUs (AMD EPYC)."]}